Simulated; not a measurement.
{"formula": "VCr2Rh9", "space_group": "P4/mmm", "property": "magnetic moments under pressure", "method": {"name": "r²SCAN, from cells of slightly less and more volume with the shape and atoms relaxed, at 0 K", "program": "dft", "known_error": "In our tests of r²SCAN on three strongly magnetic metals, the net moment's fall with pressure was within 12% of the measured one in two of them, but three times too small in YFe₂, and in 29 crystals whose d ln m/d ln V was 1 or more, another meta-GGA found no magnetic order in half, and typically differed by a factor of two in the rest."}, "notes": ["The remaining notes are on the crystal's structure and ground state.", "r²SCAN puts the magnetic metals Cr, Fe and Co too low in energy beside many of their compounds, so one that has been made can seem unstable, most of all where that element is among its competing phases.", "r²SCAN can give a metal moments that are too large, or that the real one lacks, and can choose the wrong order."], "structure": {"cell": {"a": 3.787, "c": 11.352}, "sites": [["V", "1a", 0, 0, 0], ["Cr", "2g", 0, 0, 0.3353], ["Rh", "1c", 0.5, 0.5, 0], ["Rh", "2e", 0, 0.5, 0.5], ["Rh", "2h", 0.5, 0.5, 0.3322], ["Rh", "4i", 0, 0.5, 0.1635]], "relaxed_in": "r²SCAN", "starting_structure": "a calculated one from the Alexandria database"}, "values": {"log_moment_slope_with_log_volume": 2.08, "hydrostatic_bulk_modulus_GPa": 241}, "ground_state": {"method": "r²SCAN", "program": "dft", "energy_above_hull_meV_per_atom": 10, "magnetic_order": "antiferromagnetic"}, "notes_on_the_results": {"notes": ["With 2% less and more volume (steps of 0.02 in ln V), and the shape and atoms relaxed, in the same magnetic order, the pressure changes by +5.05 and −4.58 GPa, which is a bulk modulus of 241 GPa. Each 1% of volume changes a by 0.33% and c by 0.33%.", "The integral of the spin density's size, which is 0.67 μB per atom, changes by −4.33% when squeezed and by +3.99% when stretched, so d ln m/d ln V is 2.08."]}, "run_times": {"this_property": ["r²SCAN relaxation in a fixed cell, 5 runs (24 atoms, 243 k-points, spin-polarised): from 26 s (1 step) to 2.9 min (4 steps) on 16 vCPUs, summing to 7.6 min."]}}